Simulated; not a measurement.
{"material": "amorphous Ge₁₇Ag₁₀Se₄₅S₂₈", "nominal_atomic_percent": {"Ag": 10.0, "Ge": 17.0, "S": 28.0, "Se": 45.0}, "how_its_cells_were_made": "The learned potential PET-MAD-S 1.6 cooled 6 melts of about 100 atoms (starting temperature 1100 to 1300 K) at 12 to 15 K/ps, under 1 GPa and with its pressure corrected to DFT's, to 45% of their starting temperature, and then to 300 K in a few ps. VASP, in r²SCAN+rVV10 without spin, then relaxed each glass's atoms and volume at 0 K. The melts were cooled under a load, which was chosen to bring six trial glasses near their measured densities. So fast a quench leaves more disorder than a real glass has, and the composition may really crystallise or unmix.", "cell": "Number 6 of 6. One cell's values scatter about the glass's.", "atoms_in_the_cell": {"Ag": 10, "Ge": 17, "S": 28, "Se": 45}, "structure": {"method": "A learned potential's quench, last relaxed in r²SCAN+rVV10 by our DFT code.", "cubic_cell_side_angstrom": 13.846, "positions_angstrom": {"Ag": [[3.47, 1.76, 6.27], [2.83, 3.99, 8.16], [12.62, 0.47, 13.22], [6.4, 13.67, 12.75], [2.15, 0.09, 13.28], [0.51, 3.61, 11.15], [1.09, 12.54, 5.57], [4.65, 8.81, 0.4], [6.03, 8.61, 8.56], [5.89, 10.78, 12.28]], "Ge": [[1.89, 6.87, 2.84], [13.83, 12.21, 10.61], [7.68, 7.57, 13.47], [2.67, 10.64, 11.71], [9.41, 0.08, 1.39], [2.77, 10.46, 3.08], [1.13, 8.89, 5.73], [11.51, 8.82, 5.82], [4.53, 2.91, 0.79], [9.73, 3.39, 9.99], [11.14, 0.93, 6.44], [7.54, 5.89, 9.65], [6.46, 12.4, 8.94], [4.41, 1.54, 9.52], [3.8, 0.16, 3.35], [10.59, 11.74, 4.12], [8.16, 13.01, 6.52]], "S": [[1.17, 6.79, 10.24], [9.88, 2.06, 2.44], [10.9, 12.37, 2.02], [5.49, 10.64, 9.72], [9.92, 9.7, 7.1], [10.7, 10.31, 12.62], [9.69, 6.4, 9.18], [13.29, 9.38, 7.09], [0.79, 6.91, 4.8], [8.96, 1.23, 6.22], [2.03, 11.12, 1.08], [8.42, 11.89, 4.61], [6.5, 4.6, 13.03], [3.8, 12.46, 12.06], [5.05, 2.88, 7.9], [0.82, 10.44, 4.14], [9.89, 1.18, 9.74], [0.41, 0.16, 1.28], [8.64, 12.1, 8.5], [8.4, 8.32, 6.91], [7.57, 3.74, 10.34], [4.03, 0.6, 1.2], [11.32, 9.65, 3.76], [3.46, 8.7, 12.09], [0.19, 11.99, 1.52], [6.14, 6.22, 8.03], [5.95, 13.04, 6.83], [6.28, 0.39, 10.28]], "Se": [[11.68, 11.93, 9.66], [10.81, 5.9, 3.68], [3.24, 6.35, 9.45], [3.2, 9.21, 6.8], [8.47, 5.84, 3.86], [5.66, 1.24, 4.5], [6.92, 7.6, 11.21], [3.85, 8.34, 2.91], [5.53, 4.86, 4.79], [11.85, 1.19, 8.74], [13.38, 5.24, 0.67], [4.28, 5.07, 11.17], [12.16, 2.7, 5.24], [3.25, 4.44, 5.13], [12.02, 1.83, 3.07], [0.82, 7.22, 0.76], [6.08, 3.15, 3.2], [2.81, 11.57, 7.48], [11.4, 4.29, 11.49], [9.97, 6.96, 0.08], [0.32, 10.57, 12.26], [7.17, 9.73, 0.41], [6.85, 8.78, 5.39], [3.49, 2.8, 11.39], [11.98, 12.62, 5.87], [13.77, 6.12, 8.55], [7.79, 8.02, 3.35], [10.86, 3.22, 13.45], [10.22, 4.59, 8.01], [6.88, 2.54, 0.04], [0.34, 3.79, 8.55], [10.05, 0.19, 12.89], [11.09, 9.82, 10.49], [4.51, 11.78, 3.94], [11.45, 6.48, 5.86], [0.52, 0.58, 11.23], [1.81, 0.89, 4.39], [9.08, 11.76, 12.7], [0.93, 3.53, 13.68], [1.6, 10.76, 9.4], [2.38, 4.52, 2.91], [2.56, 0.49, 8.42], [7.14, 13.49, 1.39], [6.19, 6.1, 0.83], [9.64, 4.88, 1.02]]}}, "density": {"method": "The volume that VASP's r²SCAN+rVV10 gave after the learned potential's quench.", "known_error": "It was about 4% under the measured density in 32 chalcogenide glasses and films.", "g_per_cm3": 4.23}, "thermal_conductivity": {"method": "Calculated by the harmonic theory of Allen and Feldman, in r²SCAN+rVV10 without spin, by our plane-wave PAW DFT code. That relaxed the cell's atoms again at its volume, to 0.003 eV/Å, and found its force constants by perturbation theory, at 420 eV and Γ. They were interpolated to 4×4×4 wavevectors. The long-ranged forces of the Born charges are left out in this cell, where the filled and empty levels at that k-point, which may be a defect's, lie within 0.5 eV, and the levels there are smeared by 0.05 eV. A mode's diffusivity sums its couplings to the others by the heat flux, and we gave that sum's delta function a Gaussian's standard deviation of 0.43 meV, which is four spacings of the lower half of the modes. The modes have Bose–Einstein statistics, and the structure is frozen at every temperature. Anharmonicity, the long free paths of sound waves, any electrons' heat and a film's interfaces are left out.", "known_error": "It usually reads low, and it failed its check on changes. For about 35 chalcogenide glasses and films at room temperature, it gave a median of about 0.75 of the measured value, and 0.6 to 1.15 for eight in ten. Most bulk selenides read about 0.7, as did Ge₂Sb₂Te₅, the best-measured film, while one laboratory's films and two Te-rich glasses mostly read high. It followed the changes among bulk Ge–Ga–Se glasses, but among like tellurides it did worse than assuming none. Other temperatures are unchecked, and many such glasses soften or crystallise below 600 K.", "at_300_k_w_per_m_k": 0.148, "along_x_y_and_z_at_300_k_w_per_m_k": [0.125, 0.147, 0.171], "by_temperature_w_per_m_k": {"100 K": 0.133, "150 K": 0.141, "200 K": 0.145, "250 K": 0.147, "300 K": 0.148, "400 K": 0.149, "500 K": 0.149, "600 K": 0.149}}, "run_times": ["r²SCAN+rVV10 relaxation, perturbation theory and Allen–Feldman sums in our DFT code (100 atoms): 2,668 s on 16 vCPUs (AMD EPYC)."]}